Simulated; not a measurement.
{"formula": "Ba2MgAu3Sb4", "space_group": "P-4m2", "property": "plasma frequency and Fermi velocity", "method": {"name": "r²SCAN+rVV10", "program": "The DFT code and BoltzTraP2 26.3.1", "known_error": "In our tests on 28 metals, its plasma frequencies missed the measured ones by 13% in the median and were mostly too high, most of all in the magnets Fe and FeSn, at 1.7 and 2.6 times the measured."}, "notes": ["BoltzTraP2 interpolated the bands from 1260 irreducible k-points. The sums over the Fermi surface are at 300 K, without spin–orbit coupling. The plasma frequency is Drude's, unscreened. All electrons are taken to have one mean free path λ, which isn't calculated. Correlations that make electrons heavier are left out."], "values": {"plasma_frequency_eV": 3.93, "rms_fermi_velocity_1e5_m_per_s": 11.2, "resistivity_times_mean_free_path_1e-16_ohm_m2": 36.9, "lowest_plasma_frequency_eV": 0.7, "highest_plasma_frequency_eV": 4.79, "resistivity_times_mean_free_path_along_best_axis_1e-16_ohm_m2": 25.0, "resistivity_times_mean_free_path_along_worst_axis_1e-16_ohm_m2": 733}, "structure": {"cell": {"a": 4.834, "c": 11.521}, "sites": [["Ba", "2g", 0, 0.5, 0.2557], ["Mg", "1a", 0, 0, 0], ["Au", "1b", 0.5, 0.5, 0], ["Au", "2g", 0, 0.5, 0.6287], ["Sb", "1c", 0.5, 0.5, 0.5], ["Sb", "1d", 0, 0, 0.5], ["Sb", "2g", 0, 0.5, 0.8643]], "relaxed_in": "r²SCAN+rVV10", "starting_structure": "a calculated one from the Alexandria database"}, "ground_state": {"method": "r²SCAN+rVV10", "program": "dft", "energy_above_hull_meV_per_atom": 53, "magnetic_order": "none"}, "notes_on_the_results": {"notes": ["The plasma frequency is 4.79 eV in the ab plane and 0.70 along c, with a root mean square of 3.93. On their own k-mesh, these sums have 0.13 states per eV and atom at the Fermi level.", "The resistivity times λ is 25.0 × 10⁻¹⁶ Ω m² in the ab plane and 733 along c, with a harmonic mean of 36.9."]}, "run_times": {"this_property": ["r²SCAN+rVV10 single point with band energies, 9 runs (10 atoms, 192 k-points): from 13 s (bands at 40 k-points) to 74 s (bands at 1,260 k-points) on 16 vCPUs (AMD EPYC), summing to 5.5 min.", "BoltzTraP2, band interpolation and Boltzmann transport, 5 runs (10 atoms, 5 bands): from 7 s (90 irreducible k-points) to 23 s (1,260 irreducible k-points) on 4 vCPUs (AMD EPYC), summing to 57 s.", "Together these used 92 vCPU-minutes."]}}